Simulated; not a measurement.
{"formula": "CsCl", "space_group": "Pm-3m", "property": "the elastic constants, and the bulk, shear and Young's moduli", "method": {"name": "small strains, starting from the crystal as relaxed in AM05", "program": "VASP 6.6.1", "run_in": "AM05", "as_run": ["VASP strained the relaxed crystal, in AM05."], "in_general": "The cell is strained slightly along each independent direction, its atoms are relaxed, and the elastic constants are read from the stresses, in the ground state's own method and magnetic order. The moduli are Hill's means for a dense polycrystal at 0 K. They say how a perfect crystal gives at first, and nothing of when it yields or breaks. Our DFT code, VASP or ABINIT gives the forces and stresses, and our own scripts fit the constants to them. Outside our DFT code they also relax the atoms, and they correct VASP's stress for its cutoff."}, "notes": ["VASP strained the relaxed crystal, in AM05."], "structure": {"cell": {"a": 4.158}, "sites": [["Cs", "1a", 0, 0, 0], ["Cl", "1b", 0.5, 0.5, 0.5]], "relaxed_in": "AM05", "starting_structure": "a measured one from the Crystallography Open Database"}, "values": {"bulk_modulus_in_GPa": 14, "shear_modulus_in_GPa": 8, "Young's_modulus_in_GPa": 20}, "notes_on_the_results": {"notes": ["Elastic constants in GPa (atoms relaxed under strains of about 1%): C₁₁ = 32.7, C₁₂ = 5.0, C₄₄ = 5.3.", "A polycrystal, by Hill's mean: bulk modulus 14.2 GPa, shear modulus 7.9 GPa, Young's modulus 19.9 GPa, Poisson's ratio 0.27."]}, "run_times": {"this_calculation": ["The learned potential PET-OMat, finite-difference Hessian to precondition DFT's relaxation, 2 runs (2 atoms): 2 s each on 4 vCPUs (AMD EPYC).", "VASP, AM05 relaxation in a fixed cell for the elastic constants, 2 runs (2 atoms, 256 k-points, 1 step): 16 to 18 s each on 16 vCPUs (Intel Xeon).", "Together these used 9.3 vCPU-minutes."]}}